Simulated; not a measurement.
{"material": "amorphous Si₈₇K₁₃ oxide", "family": "silicate glasses and oxynitrides", "design": {"base": "Si", "second": "K", "second_percent": 13, "third": null, "third_percent": 0, "fourth": null, "fourth_percent": 0, "nitrogen": 0}, "nominal_atomic_percent": {"K": 4.63, "O": 64.35, "Si": 31.02}, "method": "One cell of this glass, which learned potentials quenched from the melt and DFT then relaxed. One cell's values scatter about the glass's. Springs kept the hot anions from pairing. So fast a quench leaves more disorder than a real glass has, and the composition may really crystallise or unmix. VASP then calculated the cells in r²SCAN+rVV10 at one k-point, without spin. A cell counts as relaxed if no force is over 0.15 eV/Å. A learned potential proposes how the ions follow a strain or a field, and directions in which it slides are pinned. That can leave one cell's modulus a fifth too high. The moduli are Voigt's averages, an upper bound. Neighbours are counted within 1.32 times the cation's usual distance to its three nearest anions, and their means are over the cations. The mean bond length averages each kind of bond's median. The formation energy is from the elements' crystals and molecules, whose runs had their own cutoff and k-meshes, with no correction. The electrons' responses are plain r²SCAN's. The spectrum is of independent electrons on a finer mesh, with the empty bands raised by HSE06's shift. Tauc's line is fitted where α is 30,000 to 200,000 per cm, and no gap is given where it ends well below the cells' lowest transitions. The index is at 633 nm, from ε∞ in a finite field, with that spectrum's dispersion.", "check_against_measurements": {"summary": "Against measurements on dense films and bulk glasses of oxides and oxynitrides, this method's mean error, and its root-mean-square error in a change, were: density 1% low and 5% (45 cases); Young's modulus 18% low and 21% (29 cases); index 1% high and 3% (34 cases); dielectric constant κ 3% low and 37% (76 cases); Tauc gap 13% low and 23% (31 cases, and 1 with no value). Over amorphous materials of all sorts, they were 1% high and 2% for 50 bond lengths, and 1% high and 13% for 53 coordination numbers. No formation energy or thermal conductivity was compared.", "properties": {"density": {"bar": "met", "least_change_taken_as_resolved": "12%"}, "Young's modulus": {"bar": "missed, with an error in a change of 21% (23% among films), against a bar of 11% and 64% for predicting no change", "least_change_taken_as_resolved": "26%"}, "refractive index": {"bar": "missed, with an error in a change of 4.1% among films, against a bar of 3.5% and 19% for predicting no change", "least_change_taken_as_resolved": "7%"}, "dielectric constant κ": {"bar": "missed, with an error in a change of 37% (45% among films), against a bar of 15% and 90% for predicting no change", "least_change_taken_as_resolved": "45%"}, "Tauc gap": {"bar": "missed, with an error in a change of 23%, against a bar of 9% and 39% for predicting no change", "least_change_taken_as_resolved": "26%"}, "mean bond length": {"bar": "missed, with an error in a change of 2.7% among films, against a bar of 2% and 22% for predicting no change", "least_change_taken_as_resolved": "4%"}, "mean coordination number": {"bar": "missed, with an error in a change of 13% (15% among films), against a bar of 10% and 69% for predicting no change", "least_change_taken_as_resolved": "17%"}}}, "atoms_in_the_cell": {"K": 4, "O": 64, "Si": 31}, "density_g_per_cm3": 2.27, "youngs_modulus_gpa": 59.409, "mean_coordination": 4.4, "mean_bond_length_angstrom": 1.888, "formation_energy_ev_per_atom": -2.928, "static_dielectric_constant": 4.884, "refractive_index": 1.474, "tauc_gap_ev": 7.021, "bulk_modulus_gpa": 31.547, "shear_modulus_gpa": 25.043, "electronic_dielectric_constant": 2.146, "hse06_gap_between_levels_at_gamma_ev": 4.826, "failures": [], "structure_from_the_learned_potential": {"cubic_cell_side_angstrom": 11.508, "positions_angstrom": {"K": [[8.507, 1.734, 8.857], [2.103, 11.006, 0.028], [0.758, 9.442, 4.888], [9.48, 6.198, 11.218]], "O": [[6.691, 4.241, 3.608], [9.378, 3.952, 8.43], [1.296, 3.914, 3.357], [9.93, 8.057, 1.6], [2.54, 1.571, 3.316], [1.045, 4.143, 10.512], [6.034, 3.715, 8.82], [4.845, 1.526, 4.686], [4.688, 9.483, 7.947], [1.884, 6.42, 2.385], [4.179, 6.916, 7.852], [6.998, 11.12, 2.887], [0.032, 4.959, 1.371], [4.83, 0.113, 6.87], [0.122, 9.531, 8.651], [4.83, 4.373, 6.573], [2.402, 8.844, 9.543], [3.17, 11.025, 5.055], [4.806, 4.752, 1.747], [6.008, 8.356, 3.427], [0.935, 8.922, 2.176], [4.341, 11.439, 2.663], [8.683, 9.088, 7.198], [5.415, 9.638, 1.265], [9.179, 0.639, 3.93], [8.711, 5.874, 3.721], [2.791, 5.773, 5.837], [9.556, 1.252, 1.42], [3.534, 3.989, 9.722], [7.053, 7.851, 5.688], [8.959, 3.715, 2.263], [2.377, 10.181, 7.221], [11.479, 1.52, 3.257], [5.066, 6.436, 4.852], [10.253, 3.251, 11.483], [9.859, 5.191, 6.042], [1.671, 7.749, 7.211], [5.684, 5.251, 10.852], [5.241, 7.17, 1.14], [9.257, 8.68, 9.673], [4.576, 9.018, 5.557], [5.177, 2.64, 11.045], [0.028, 7.305, 10.181], [6.405, 2.29, 6.755], [2.703, 6.244, 10.613], [8.527, 9.785, 4.614], [11.313, 5.983, 3.93], [4.125, 4.086, 4.099], [7.419, 4.783, 6.819], [11.178, 9.707, 11.344], [10.708, 10.636, 2.306], [3.513, 8.378, 2.818], [6.75, 7.942, 8.675], [8.891, 6.579, 8.09], [1.113, 2.544, 1.148], [7.311, 5.555, 1.427], [1.941, 5.385, 8.26], [7.044, 0.231, 5.45], [2.719, 8.35, 0.484], [4.668, 7.971, 10.165], [5.604, 2.422, 2.183], [7.636, 2.596, 0.293], [9.771, 7.683, 5.239], [6.051, 0.47, 0.616]], "Si": [[3.954, 10.229, 6.575], [10.927, 9.222, 1.428], [3.676, 0.599, 3.996], [5.723, 11.068, 1.917], [7.904, 11.199, 4.216], [5.775, 5.705, 0.884], [7.937, 4.87, 2.782], [2.676, 6.471, 7.307], [2.195, 7.95, 1.962], [3.108, 7.792, 10.542], [5.619, 7.95, 4.953], [8.371, 8.064, 8.444], [2.236, 4.956, 9.775], [6.133, 2.071, 0.679], [6.202, 3.84, 7.213], [5.127, 8.106, 8.604], [1.257, 2.392, 2.8], [5.087, 3.942, 10.088], [9.097, 2.723, 0.996], [8.951, 5.062, 7.433], [10.918, 8.72, 9.98], [0.739, 5.345, 2.792], [5.746, 1.053, 5.96], [10.253, 0.599, 2.724], [4.204, 5.166, 5.321], [0.273, 3.723, 0.343], [9.927, 6.142, 4.758], [5.257, 3.811, 2.98], [1.611, 9.092, 8.158], [8.493, 8.587, 5.675], [5.014, 8.369, 2.17]]}}, "structure_relaxed_by_dft": {"cubic_cell_side_angstrom": 11.448, "positions_angstrom": {"K": [[8.524, 1.774, 8.897], [2.076, 10.988, 11.391], [0.713, 9.488, 4.852], [9.395, 6.084, 11.064]], "O": [[6.661, 4.176, 3.613], [9.395, 4.022, 8.511], [1.294, 3.874, 3.336], [9.829, 7.95, 1.564], [2.553, 1.542, 3.264], [1.057, 4.066, 10.417], [6.067, 3.686, 8.771], [4.839, 1.52, 4.639], [4.621, 9.483, 7.958], [1.928, 6.376, 2.388], [4.121, 6.907, 7.798], [6.998, 11.065, 2.823], [0.064, 4.936, 1.337], [4.768, 0.161, 6.86], [0.083, 9.506, 8.622], [4.861, 4.386, 6.54], [2.357, 8.76, 9.475], [3.171, 10.95, 5.017], [4.783, 4.653, 1.722], [5.975, 8.368, 3.421], [0.872, 8.839, 2.2], [4.346, 11.349, 2.619], [8.622, 9.094, 7.158], [5.403, 9.56, 1.207], [9.114, 0.67, 3.944], [8.673, 5.817, 3.778], [2.767, 5.73, 5.789], [9.486, 1.226, 1.412], [3.549, 4.006, 9.578], [7.04, 7.783, 5.654], [8.936, 3.698, 2.264], [2.33, 10.16, 7.187], [11.431, 1.475, 3.224], [5.032, 6.408, 4.782], [10.202, 3.218, 11.41], [9.916, 5.169, 6.069], [1.619, 7.737, 7.12], [5.674, 5.239, 10.793], [5.132, 7.091, 1.192], [9.168, 8.669, 9.649], [4.566, 8.965, 5.584], [5.124, 2.643, 10.985], [11.444, 7.262, 10.118], [6.423, 2.282, 6.68], [2.662, 6.189, 10.598], [8.508, 9.714, 4.552], [11.278, 5.957, 3.898], [4.091, 4.037, 4.083], [7.471, 4.743, 6.784], [11.092, 9.66, 11.31], [10.573, 10.53, 2.339], [3.474, 8.399, 2.826], [6.688, 7.921, 8.617], [8.852, 6.6, 8.029], [1.121, 2.508, 1.12], [7.266, 5.543, 1.467], [1.882, 5.394, 8.206], [6.963, 0.143, 5.421], [2.667, 8.333, 0.491], [4.625, 7.914, 10.132], [5.591, 2.353, 2.175], [7.591, 2.614, 0.279], [9.764, 7.648, 5.252], [6.042, 0.455, 0.55]], "Si": [[3.914, 10.203, 6.554], [10.816, 9.134, 1.441], [3.684, 0.576, 3.947], [5.724, 10.99, 1.851], [7.858, 11.125, 4.181], [5.734, 5.66, 0.9], [7.903, 4.839, 2.806], [2.625, 6.459, 7.238], [2.17, 7.924, 1.976], [3.062, 7.74, 10.507], [5.597, 7.915, 4.936], [8.305, 8.066, 8.401], [2.223, 4.93, 9.7], [6.096, 2.052, 0.653], [6.23, 3.824, 7.162], [5.064, 8.086, 8.571], [1.263, 2.356, 2.771], [5.086, 3.935, 10.011], [9.048, 2.706, 0.993], [8.976, 5.067, 7.437], [10.827, 8.684, 9.951], [0.764, 5.312, 2.766], [5.719, 1.044, 5.929], [10.174, 0.577, 2.725], [4.189, 5.136, 5.283], [0.284, 3.689, 0.318], [9.921, 6.106, 4.768], [5.231, 3.734, 2.978], [1.56, 9.056, 8.105], [8.467, 8.545, 5.643], [4.974, 8.343, 2.168]]}}, "run_times": ["melt and quench on the learned potential PET-MAD-S 1.6 (with VASP's single points, to correct its pressure), 6 runs (99 to 102 atoms): 6,713 to 7,919 s each on 4 vCPUs (AMD EPYC).", "r²SCAN+rVV10 relaxation in VASP, 6 runs (99 to 102 atoms): 317 to 1,344 s each on 16 vCPUs (AMD EPYC, Intel Xeon).", "r²SCAN response to a field in VASP, 4 runs (99 to 102 atoms): 854 to 1,623 s each on 16 vCPUs (AMD EPYC, Intel Xeon).", "r²SCAN response to a field in VASP (again, by damped steps, as the Born charges had missed their sum rule), 4 runs (99 to 102 atoms): 1,215 to 3,029 s each on 16 vCPUs (AMD EPYC, Intel Xeon).", "r²SCAN+rVV10 force constants in VASP, 4 runs (99 to 102 atoms): 513 to 680 s each on 16 vCPUs (AMD EPYC).", "r²SCAN+rVV10 elastic constants in VASP, 6 runs (99 to 102 atoms): 874 to 1,352 s each on 16 vCPUs (AMD EPYC, Intel Xeon).", "HSE06 levels in VASP, 4 runs (99 to 102 atoms): 148 to 213 s each on 16 vCPUs (AMD EPYC).", "r²SCAN optical spectrum in VASP, 4 runs (99 to 102 atoms): 396 to 865 s each on 16 vCPUs (AMD EPYC)."]}